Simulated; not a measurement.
{"property": "core-level binding energies and their shifts (XPS)", "surface": "bare anatase TiO₂(101)", "species": "SiH(NMe2)3 (tris(dimethylamino)silane), adsorbed whole. 2 of its N are each bonded to 1 Ti of the surface.", "structure_from": "r²SCAN+rVV10 in our DFT code relaxed it, after a search with a learned potential. It's the lowest structure found in which the adsorbate stays whole, but the search also met a lower product of a reaction. In that functional it lies at -1.49 eV from the clean slab and the free adsorbate.", "series": ["Core levels after adsorption of the dimethylaminosilanes on bare anatase TiO₂(101), changing the number of amino groups", "Core levels after adsorption of SiH(NMe2)3 on bare oxides, changing the oxide"], "slab": "The slab was cut from the bulk crystal, with 4 corrugated layers, of which the lowest is held. Its back is bare and relaxed. Here its cell has 96 O, 48 Ti, Si, 19 H, 6 C and 3 N in all, on 1.16 nm², which makes 0.86 of the added species per nm².", "definition": "A binding energy is the energy that takes one electron out of that atom's core shell, with the other electrons relaxed and the nuclei held, as in the main line of an X-ray photoelectron spectrum (XPS). It counts from the clean face's vacuum level, with the substrate's own lines held where they are on the clean face, as spectra are aligned in practice. A measured spectrum counts from the sample's Fermi level, and so lies several eV lower, so it's the distances between the lines here, the substrate's included, that compare with one. A shift is this line less the other, so that a positive one is a higher binding energy. Its initial-state part is the change in the depth of the shell's Kohn–Sham level without a hole, and its final-state part is the rest, which is negative where the hole is better screened. Satellites, multiplets and vibrations are left out.", "method": "Plane-wave PAW DFT in VASP 6.6.1, in r²SCAN, HSE06 and PBEsol, all on that one structure, with a cutoff of 450 eV, real-space projectors, Gaussian smearing of 0.05 eV, the Γ point, and the Coulomb kernel cut off across the vacuum. The PAW files are O, Ti_sv, Si_GW, H, C and N_GW. Each energy is the difference of two self-consistent total energies, with and without the hole (ΔSCF). The hole is spherical and has no spin, and the rest of the core is frozen. The runs have no spin. The electron leaves the slab. Our own classical correction turns the thin slab, with a hole in every cell, into a thick solid with one hole. It treats the hole as a charge in a layered dielectric (after Komsa and Pasquarello, Phys. Rev. Lett. 110, 095505, 2013), whose permittivity is the slab's own answer to a field in r²SCAN. With a hole the bands' fillings are held, with few or no empty bands, so VASP's warnings of too few bands and of their order are expected. The energy is minimised until a step gains under 3 meV, or for at most 16 steps (twice, if those still gain over 30), in PBEsol from the ground state's orbitals, and then in each other functional from the last one's. That aims at the state which grows out of the ground state, though where the hole pulls an empty level down, electrons can drift into it. Charges are Bader's, from critic2, and count the hole's own. They're only a rough guide to a shift, since a hole makes its atom's basin swell, and the border between two atoms of one element moves easily. So a species' gain of Bader electrons overstates what the hole draws from the slab, most of all where its atom is bonded to the surface. A bond here is a distance within about 0.4 Å of the sum of two covalent radii.", "scale": "The calculation gives only differences, so each functional is made to match one measured line of each element, which no shift depends on: Si 2p3/2 at 107.1 eV in SiH4 gas (our estimate from the 107.3 eV that Ozaki et al., 2016 give for Si 2p, which we take for the doublet's centre); N 1s at 405.52 eV in NH3 gas (as given by Jana and Herbert, 2023); C 1s at 290.84 eV in CH4 gas (as given by Wang and Chong, 2025); Ti 2p3/2 at 453.8 eV from the Fermi level in titanium (as given by the X-Ray Data Booklet), with HSE06 made to match r²SCAN on TiCl4 gas instead; O 1s at 539.9 eV in H2O gas (as given by Ozaki et al., 2016). ", "known_errors": "Our lab check was on OH, water and small molecules on oxides, half of them on TiO₂. r²SCAN missed 14 measured shifts between two lines of one element in one sample by 0.30 eV on average, or 11% of their mean size (HSE06 by 0.31 eV and PBEsol by 0.29 eV), and by 1.1 at most, and had the right sign in 14 of the 14 of 0.2 eV or more. It missed 4 distances between lines of unlike elements by 0.34 eV on average, or 0.16% (HSE06 by 0.26 eV and PBEsol by 0.53 eV), and by 0.5 at most. That met our own marks. It had no case like this one, with such a species on this sort of substrate, so these values' errors may be larger. A transition metal's own line in a compound is less sure: r²SCAN missed 6 measured shifts of Ti, Cr, Fe and Co between gases by 0.45 eV on average, or 18% (HSE06 by 0.30 eV). The scale of Ti is set in a metallic crystal, and carries over to other materials less well. On such scales r²SCAN's binding energies of gases were off from measurements by -0.1 to +0.1 eV for Sn, -1.2 to -0.3 eV for Ti, -1.1 to -0.3 eV for Cr, +0.3 to +0.4 eV for Fe and +0.2 to +0.9 eV for Co (at most 0.3%), and no other element was tested. A distance between such a line and another element's has that error too, and shifts between like compounds should be surer. On the molecules by which we chose the PAW files, r²SCAN's shifts differed on average from those of all-electron PySCF, whose whole core relaxes, by 0.18 eV for Si (7%; 6 molecules; 0.11 eV in the final-state part alone), 0.04 eV for N (1%; 8 molecules; 0.02 eV in the final-state part alone), 0.05 eV for C (1%; 10 molecules; 0.03 eV in the final-state part alone), 0.09 eV for Ti (3%; 3 molecules; 0.10 eV in the final-state part alone) and 0.03 eV for O (2%; 8 molecules; 0.05 eV in the final-state part alone). In tests on a few insulators and semiconductors, a line moved by 0.03 eV on average and 0.16 at most with the holes twice as far apart, at the same coverage (21 holes, in PBEsol); by 0.03 eV on average and 0.10 at most with a thicker slab (9 holes, in PBEsol); by 0.01 eV on average and 0.08 at most with a finer k-mesh (15 holes, in PBEsol); by 0.03 eV on average and 0.13 at most with a cutoff of 600 eV and exact projectors (9 holes, in r²SCAN). Between our thin slabs of one compound, the distance of the substrate's own lines from each other varies by up to about 0.4 eV (0.7 in SrTiO₃). No shift of a surface species from a free molecule was checked against measurements, and such a one also has the error of the face's vacuum level. The lines are for this coverage, and include the field of the species in the other cells. In three PBEsol tests outside metals, a quarter of the coverage moved a line by 0.14 to 0.37 eV, or 14 to 27% of the species' change to the vacuum level. A line also depends on its structure: bonds 0.02 Å shorter moved one molecule's Hf 4f by 0.22 eV.", "substrate": {"about": "Its own lines are of a hole on one atom near the clean slab's middle, which is only 6 Å under its outermost atoms, moved by their initial-state shifts to the mean of that element's atoms there.", "binding_energy_eV": {"Ti 2p3/2": {"r²SCAN": 463.4, "HSE06": 463.7, "PBEsol": 462.98}, "O 1s": {"r²SCAN": 535.58, "HSE06": 535.64, "PBEsol": 535.67}}, "electronic_permittivity_in_the_slab's_middle_in_r²SCAN": 5.4, "change_of_the_vacuum_level_from_the_clean_face's_in_r²SCAN_eV": -1.26}, "lines": [{"line": "Si 2p3/2", "atom": "Si1", "which_is": "Si in SiH(NMe2)3, bonded to H and 3 N", "atoms_like_it_with_itself": 1, "bond_lengths_ang": {"H": [1.49], "N": [1.7, 1.81, 1.81]}, "height_over_the_clean_face's_outermost_heavy_atom_ang": 2.5, "binding_energy_eV": {"r²SCAN": 107.24, "HSE06": 107.34, "PBEsol": 107.11}, "shifts": [{"from": "free SiH(NMe2)3's Si bonded to H and 3 N", "eV": {"r²SCAN": 1.08, "HSE06": 1.13, "PBEsol": 1.03}, "initial-state_part_in_r²SCAN_eV": 2.26, "final-state_part_in_r²SCAN_eV": -1.18}], "in_r²SCAN": {"bader_charge_without_and_with_the_hole_e": [2.93, 2.59], "species'_gain_of_bader_electrons_with_the_hole": 0.16, "correction_for_the_hole's_images_already_included_eV": 3.7}}, {"line": "N 1s", "atom": "N2", "which_is": "N in SiH(NMe2)3, bonded to 2 C and Si, and to Ti of the surface", "atoms_like_it_with_itself": 2, "bond_lengths_ang": {"C": [1.49, 1.49], "Si": [1.81], "surface Ti": [2.39]}, "height_over_the_clean_face's_outermost_heavy_atom_ang": 1.7, "binding_energy_eV": {"r²SCAN": 404.6, "HSE06": 404.71, "PBEsol": 404.68}, "shifts": [{"from": "free SiH(NMe2)3's N bonded to 2 C and Si", "eV": {"r²SCAN": 0.85, "HSE06": 0.92, "PBEsol": 0.77}, "initial-state_part_in_r²SCAN_eV": 2.38, "final-state_part_in_r²SCAN_eV": -1.53}], "in_r²SCAN": {"bader_charge_without_and_with_the_hole_e": [-1.47, -1.31], "species'_gain_of_bader_electrons_with_the_hole": 0.18, "correction_for_the_hole's_images_already_included_eV": 3.61}}, {"line": "C 1s", "atom": "C3", "which_is": "C in SiH(NMe2)3, bonded to 3 H and N", "atoms_like_it_with_itself": 6, "bond_lengths_ang": {"H": [1.09, 1.09, 1.1], "N": [1.49]}, "height_over_the_clean_face's_outermost_heavy_atom_ang": 1.9, "binding_energy_eV": {"r²SCAN": 290.85, "HSE06": 290.91, "PBEsol": 290.78}, "shifts": [{"from": "free SiH(NMe2)3's C bonded to 3 H and N", "eV": {"r²SCAN": -0.28, "HSE06": -0.23, "PBEsol": -0.33}, "initial-state_part_in_r²SCAN_eV": 1.08, "final-state_part_in_r²SCAN_eV": -1.36}], "in_r²SCAN": {"bader_charge_without_and_with_the_hole_e": [0.27, -0.84], "species'_gain_of_bader_electrons_with_the_hole": 0.14, "range_of_the_like_atoms'_initial-state_shifts_from_this_one_eV": [-0.06, 0.36], "correction_for_the_hole's_images_already_included_eV": 3.59}}, {"line": "N 1s", "atom": "N4", "which_is": "N in SiH(NMe2)3, bonded to 2 C and Si", "atoms_like_it_with_itself": 1, "bond_lengths_ang": {"C": [1.45, 1.45], "Si": [1.7]}, "height_over_the_clean_face's_outermost_heavy_atom_ang": 2.9, "binding_energy_eV": {"r²SCAN": 404.37, "HSE06": 404.42, "PBEsol": 404.47}, "shifts": [{"from": "free SiH(NMe2)3's N bonded to 2 C and Si", "eV": {"r²SCAN": 0.61, "HSE06": 0.63, "PBEsol": 0.56}, "initial-state_part_in_r²SCAN_eV": 1.62, "final-state_part_in_r²SCAN_eV": -1.01}], "in_r²SCAN": {"bader_charge_without_and_with_the_hole_e": [-1.59, -1.34], "species'_gain_of_bader_electrons_with_the_hole": 0.12, "correction_for_the_hole's_images_already_included_eV": 3.79}}, {"line": "Ti 2p3/2", "atom": "Ti5", "which_is": "surface Ti bonded to 5 O, and to N of the species", "atoms_like_it_with_itself": 2, "bond_lengths_ang": {"O": [1.84, 1.87, 1.94, 1.98, 2.06], "species N": [2.39]}, "height_over_the_clean_face's_outermost_heavy_atom_ang": -0.7, "doubt": "Its energy was slow to settle, probably as electrons drifted into a level that the hole pulls down. So every functional's value may include some or all of that transfer, and a measured line may be split, or lie higher. ", "binding_energy_eV": {"r²SCAN": 463.3, "HSE06": 463.58, "PBEsol": 462.88}, "shifts": [{"from": "the substrate's own line", "eV": {"r²SCAN": -0.1, "HSE06": -0.12, "PBEsol": -0.1}, "initial-state_part_in_r²SCAN_eV": -0.12, "final-state_part_in_r²SCAN_eV": 0.02}], "in_r²SCAN": {"bader_charge_without_and_with_the_hole_e": [2.29, 2.07], "correction_for_the_hole's_images_already_included_eV": 3.28}}], "agreement_of_the_functionals": {"shifts_whose_sign_they_agree_on": 5, "shifts_whose_sign_they_disagree_on": 0, "their_mean_span": "0.09 eV, or 15% of the shifts' mean size"}, "clean_face's_top_atoms'_binding_energies_in_r²SCAN_eV": ["Ti bonded to 5 O, 0.9 Å deep: 463.26", "Ti bonded to 6 O, 1.4 Å deep: 463.46"], "structure": {"about": "In Å, with z along the outward normal. The atoms with lines are numbered, and the rest of the species and the slab's nearest atoms follow.", "cell_ang": [[11.325, 0.0, 0.0], [0.0, 10.247, 0.0], [0.0, 0.0, 28.0]], "atoms": ["Si1 0.00 0.00 0.00", "N2 1.53 -0.56 -0.79", "C3 -1.81 -1.93 -0.53", "N4 0.04 1.63 0.47", "Ti5 1.82 -0.09 -3.12", "H 0.01 -0.75 1.28", "C 0.40 1.98 1.83", "C -0.04 2.82 -0.37", "H 1.39 2.46 1.88", "H 0.42 1.09 2.47", "H -0.33 2.68 2.25", "H -0.28 2.55 -1.39", "H 0.92 3.36 -0.37", "H -0.81 3.50 0.02", "C -2.64 0.26 -0.05", "N -1.56 -0.48 -0.77", "H -2.54 1.33 -0.21", "H -2.61 0.04 1.03", "H -3.60 -0.07 -0.44", "H -1.77 -2.16 0.54", "H -1.09 -2.54 -1.06", "H -2.81 -2.18 -0.89", "C 2.63 0.16 -0.09", "C 1.74 -2.01 -0.54", "H 2.57 1.23 -0.27", "H 3.58 -0.21 -0.47", "H 2.60 -0.04 0.99", "H 1.68 -2.23 0.54", "H 1.01 -2.61 -1.07", "H 2.73 -2.29 -0.89", "O 1.82 1.61 -2.41", "O 1.86 0.85 -4.74", "O -0.06 -0.57 -3.17", "O 3.73 -0.61 -3.02", "O 1.83 -2.02 -3.84", "O -0.07 -3.60 -2.52", "O -1.99 1.62 -2.43", "O 3.75 -3.60 -2.47", "O -3.85 -3.60 -2.46", "Ti -1.94 -0.07 -3.13", "O -0.07 3.08 -3.87", "O 7.48 -0.60 -3.01", "Ti 1.83 2.69 -3.88", "O -1.95 -2.01 -3.84", "Ti -1.96 2.70 -3.90", "Ti -0.06 -2.40 -3.96", "Ti 3.71 -2.41 -3.88", "O -1.95 -5.69 -3.12", "O 1.83 -5.69 -3.12", "Ti -3.82 -2.41 -3.88", "Ti -0.06 -5.21 -3.38", "O 5.60 1.52 -2.42", "Ti 5.61 -0.09 -3.30"]}, "run_times": ["the ground state of a slab in VASP, in PBEsol and then r²SCAN and then HSE06, with its answer to a field (173 atoms): 3,244 s on 16 vCPUs (Intel Xeon).", "a core hole of a slab in VASP, in PBEsol and then r²SCAN and then HSE06, 5 runs (173 atoms): 2,149 to 4,204 s each on 16 vCPUs (AMD EPYC)."]}